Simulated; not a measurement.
{"film": "amorphous silicon oxycarbide with 9% C and no H", "guest": "Zr", "method": "Plane-wave PAW DFT in our DFT code, at Γ, in fixed periodic cells with one added atom of the guest. Many starts were proposed by a learned potential, and r²SCAN found every structure here, with a cutoff of 330 eV, coarse grids and a held total spin. Energies are single points at those structures, with a free spin and the program's search for lower electronic states, in r²SCAN, r²SCAN+rVV10 and PBEsol at 570 eV, and in HSE06 and DD-PBE0 at 510 eV. (The cutoffs are smooth, and the program's warnings quote their upper ends, 10% higher.) Another method may prefer another site, spin or path than r²SCAN's. DD-PBE0 is PBE0 with 1/ε∞ of exact exchange, here 0.39. A full shell with a wide gap was tested for a magnetic state only in r²SCAN. There is no spin–orbit coupling, and no thermal or zero-point term. A cell's highest filled and lowest empty Kohn–Sham levels are given where they lie at the guest, shifted for its images, which can put them outside the gap.", "cells": "The film is modelled by 5 periodic cells, with no surface, which were chosen from 12 for a low energy and a wide gap. Each was built from chosen groups, with no dangling bond, by Wooten, Winer and Weaire's bond switching on our own rough springs, at a chosen 2.3 g/cm³, so its chemistry is assumed, and a deposited film has more defects. The learned potential PET-MAD-S 1.6 then relaxed each, with or without a brief anneal, and kept whichever of 50 or more local disturbances lowered it, and r²SCAN+rVV10 relaxed it to zero stress. This record uses 3 of them.", "check_against_measurements": "We found no measured energy of solution or charge level to check these against. Ten ions' bonds in silica, two silicate glasses and As₂Se₃ were a mean of 3.7% from those in X-ray absorption, and mostly too long, which missed our mark of 3%. The measured ions have compensating charges nearby, which these lack, and six are in a glass of another composition.", "known_errors": "Cells scatter by a median 0.14 eV, and in 10 trials another seed's first search moved the stablest energy by a mean of 0.15 eV (each about 6% of a typical one), and at worst by 0.65 eV. In cells four times as large, 9 energies at charge +1 moved by a mean of 0.02 eV (about 1%), 16 at +2 by 0.10 eV (2%), and 10 at higher charges by 0.25 eV (5%), and at worst by 0.53 eV. About a tenth of charged sites have a potential that is centred away from the guest, and can be further off. VASP's r²SCAN, at the same structures, differed from 21 energies of solution by a mean of 0.04 eV (1.5%). A search twice as hard found a site over 0.1 eV lower for 16 of 81 charges, and ended that much higher for 3. Real films have rarer and deeper sites, and other defects, than a few small cells do, and their density may differ.", "film_alone": {"atoms_in_a_cell": {"Si": 42, "C": 10, "O": 64}, "density_g_per_cm3": 2.38, "r²SCAN_permittivity_at_Γ_as_a_median_of_three_cells": {"static": 4.67, "optical": 2.57}, "gap_at_Γ_eV": {"r²SCAN": 5.34, "r²SCAN+rVV10": 5.29, "PBEsol": 4.69, "HSE06": 6.15, "DD-PBE0": 8.11}}, "definitions": "An energy of solution is that of moving one atom from its own crystal (hcp Zr, relaxed in each semilocal method on a dense mesh), or from the vacuum, to the lowest site found in a cell. Any electrons go to or from the middle of that method's gap. A real contact sets another Fermi level, and each eV higher adds the charge × 1 eV, so a negative energy needn't mean that the metal dissolves. A charge is the whole cell's, and needn't be the guest's oxidation state. Its images are corrected by Kumagai and Oba's scheme. Charges from 0 to +3 were tried. A learned potential relaxed over 100 starts in a cell, in its voids and its bonds, and at each charge r²SCAN relaxed the lowest few and some others. In cell 3 r²SCAN also started from low sites found there for Hf. In cell 2 r²SCAN also started from low sites found there for Hf. The guest replaces no atom, so a slow reaction with the film could end lower. A charge has values only if r²SCAN leaves no loose electron, hole or spin in the film in at least half of the cells, though the film's own bonds may take up or give a pair of electrons. A level under 0 or over the gap lies in a band. Two of the film's atoms count as bonded up to 0.33 Å over their covalent radii's sum, unless both are Si, Ge, B or P and they share two or more N, O or C neighbours. A bond is listed as broken or made only if their distance also changes by over 0.5 Å, and a metal's contacts with metals, Si or Ge aren't listed.", "stablest_charge_at_mid-gap": {"r²SCAN": "0", "r²SCAN+rVV10": "0", "PBEsol": "0", "HSE06": "0", "DD-PBE0": "+1"}, "its_mean_energy_of_solution_eV": {"from_its_crystal": {"r²SCAN": 0.16, "r²SCAN+rVV10": 0.1, "PBEsol": 0.37}, "from_the_free_atom": {"r²SCAN": -5.5, "r²SCAN+rVV10": -5.86, "PBEsol": -6.41, "HSE06": -5.43, "DD-PBE0": -5.38}}, "references'_moments_μB": {"the_free_atom": 4.0}, "mean_charge_levels_over_the_valence_edge_eV": {"r²SCAN": {"+3/+2": 0.6, "+2/+1": 2.06, "+1/0": 2.44}, "r²SCAN+rVV10": {"+3/+2": 0.57, "+2/+1": 2.1, "+1/0": 2.43}, "PBEsol": {"+3/+2": 0.21, "+2/+1": 1.94, "+1/0": 2.06}, "HSE06": {"+3/+2": 1.18, "+2/+1": 2.6, "+1/0": 3.04}, "DD-PBE0": {"+3/+2": 2.4, "+2/+1": 3.6, "+1/0": 4.17}}, "methods_agree_on": {"the_stablest_charge": false, "the_sign_from_its_crystal": true, "the_sign_from_the_free_atom": true}, "by_charge": {"0": {"mean_from_its_crystal_eV": {"r²SCAN": 0.16, "r²SCAN+rVV10": 0.1, "PBEsol": 0.37}, "mean_from_the_free_atom_eV": {"r²SCAN": -5.5, "r²SCAN+rVV10": -5.86, "PBEsol": -6.41, "HSE06": -5.43, "DD-PBE0": -5.27}, "r²SCAN_lowest_sites": {"cell 1": {"from_its_crystal_eV": 0.55, "film's_bonds_changed": {"broken": {"Si–O": 3}, "made": {"Si–Si": 1}}, "neighbours_Å": "O 1.93, O 1.96, O 1.98, O 2.30, Si 2.60, O 2.99", "guest's_Bader_charge_e": 2.5, "cell's_moment_μB": 0, "highest_filled_level": {"over_the_film's_valence_edge_eV": 1.53, "share_on_the_guest": 0.15}, "lowest_empty_level": {"over_the_film's_valence_edge_eV": 4.61, "share_on_the_guest": 0.58}, "atoms_within_3.6_Å_of_the_guest_xyz": "O -0.40 -0.77 -1.73; O -1.19 -1.03 1.17; O 1.52 -0.28 1.24; O -0.29 2.23 0.50; Si -1.87 1.80 -0.21; O 1.74 1.83 -1.59; Si -1.92 -0.66 -2.28; Si 2.01 -0.65 2.73; O -2.80 1.68 1.12; Si -2.06 -1.32 2.50; O -3.09 -1.24 -1.34"}, "cell 2": {"from_its_crystal_eV": 0.16, "film's_bonds_changed": {"broken": {"Si–C": 2, "Si–O": 6}, "made": {"Si–O": 4, "Si–Si": 1}}, "neighbours_Å": "O 1.90, O 1.97, O 2.19, O 2.35, Si 2.61, O 2.75", "guest's_Bader_charge_e": 2.4, "cell's_moment_μB": 0, "lowest_empty_level": {"over_the_film's_valence_edge_eV": 3.38, "share_on_the_guest": 0.68}, "atoms_within_3.6_Å_of_the_guest_xyz": "O -1.89 -0.17 -0.01; O 0.52 1.83 0.52; O 1.36 0.08 -1.72; O -0.09 -2.13 -0.99; Si 1.04 -2.38 0.31; O -0.60 2.01 -1.78; Si 0.57 2.75 -0.82; Si 2.77 0.98 -1.47; Si -3.05 -0.63 -1.09; O 3.33 0.56 0.01; Si -1.07 -2.33 -2.30; O 2.04 2.45 -1.49; Si 1.12 -0.54 -3.33"}, "cell 3": {"from_its_crystal_eV": -0.21, "film's_bonds_changed": {"broken": {"Si–O": 2}}, "neighbours_Å": "O 1.97, O 1.99, O 2.36, Si 2.64, O 2.85, Si 2.85", "guest's_Bader_charge_e": 2.22, "cell's_moment_μB": 0, "highest_filled_level": {"over_the_film's_valence_edge_eV": 1.56, "share_on_the_guest": 0.24}, "lowest_empty_level": {"over_the_film's_valence_edge_eV": 4.16, "share_on_the_guest": 0.62}, "atoms_within_3.6_Å_of_the_guest_xyz": "O 1.81 -0.02 -0.76; O -0.23 1.91 -0.52; O 1.00 -1.05 1.87; Si 0.03 -2.47 -0.92; O -0.63 0.68 -2.69; Si -2.55 -0.04 -1.27; O -0.93 -2.71 0.47; Si -0.25 2.13 -2.12; Si 2.04 -2.38 1.34; Si 1.25 -0.12 3.29; Si 3.10 -0.55 -1.58"}}}, "+1": {"mean_from_its_crystal_eV": {"r²SCAN": 0.39, "r²SCAN+rVV10": 0.31, "PBEsol": 0.66}, "mean_from_the_free_atom_eV": {"r²SCAN": -5.28, "r²SCAN+rVV10": -5.65, "PBEsol": -6.13, "HSE06": -5.39, "DD-PBE0": -5.38}, "r²SCAN_lowest_sites": {"cell 1": {"from_its_crystal_eV": 0.45, "charge_correction_in_that_eV": 0.43, "film's_bonds_changed": {"broken": {"Si–O": 2}, "made": {"Si–Si": 1}}, "neighbours_Å": "O 1.89, O 1.90, O 2.17", "guest's_Bader_charge_e": 2.08, "cell's_moment_μB": 1.0, "guest's_Hirshfeld_moment_μB": 0.87, "highest_filled_level": {"over_the_film's_valence_edge_eV": 1.72, "share_on_the_guest": 0.78}, "lowest_empty_level": {"over_the_film's_valence_edge_eV": 3.57, "share_on_the_guest": 0.74}, "atoms_within_3.6_Å_of_the_guest_xyz": "O -1.28 -0.64 1.24; O 1.39 0.42 1.23; O -1.40 1.25 -1.10; Si -1.81 2.71 -0.30; O -0.37 3.27 0.20; Si -2.30 0.50 -2.32; Si 1.96 0.15 2.74; Si -2.16 -0.61 2.63; O -1.30 -0.36 -3.20; O -2.59 2.14 0.98; O 1.65 2.64 -1.76"}, "cell 2": {"from_its_crystal_eV": 0.99, "charge_correction_in_that_eV": 0.36, "film's_bonds_changed": {"broken": {"Si–C": 1, "Si–O": 2}}, "neighbours_Å": "O 1.93, O 1.93, O 2.30, C 2.30, O 2.46, O 2.47", "guest's_Bader_charge_e": 2.42, "cell's_moment_μB": 1.0, "guest's_Hirshfeld_moment_μB": 0.25, "highest_filled_level": {"over_the_film's_valence_edge_eV": 1.63, "share_on_the_guest": 0.2}, "lowest_empty_level": {"over_the_film's_valence_edge_eV": 3.02, "share_on_the_guest": 0.21}, "atoms_within_3.6_Å_of_the_guest_xyz": "O 1.52 -1.02 0.61; O -1.54 -1.12 0.36; O -0.09 1.55 1.69; C -0.43 0.47 -2.22; O -1.57 1.86 -0.32; O 1.47 1.77 -0.90; Si -0.47 -1.30 -2.46; Si -2.07 1.21 -1.79; Si -0.99 2.72 0.89; Si 0.77 1.78 -2.44; Si 1.95 -2.57 0.44; O 0.57 -3.29 0.01; Si -3.15 -1.15 0.12; Si 1.35 1.90 2.66"}, "cell 3": {"from_its_crystal_eV": -0.26, "charge_correction_in_that_eV": 0.41, "film's_bonds_changed": {"broken": {"Si–O": 7, "Si–C": 1}, "made": {"Si–O": 5, "Si–C": 1}}, "neighbours_Å": "O 1.92, O 1.99, O 2.18, O 2.31, O 2.62", "guest's_Bader_charge_e": 2.37, "cell's_moment_μB": 1.0, "guest's_Hirshfeld_moment_μB": 0.39, "highest_filled_level": {"over_the_film's_valence_edge_eV": 1.26, "share_on_the_guest": 0.33}, "lowest_empty_level": {"over_the_film's_valence_edge_eV": 2.85, "share_on_the_guest": 0.37}, "atoms_within_3.6_Å_of_the_guest_xyz": "O -1.26 -1.00 -1.05; O 0.41 1.06 -1.63; O 1.88 -0.76 -0.79; O 1.00 1.46 1.48; O -1.39 0.90 2.03; Si 1.86 -2.01 0.46; O -1.52 2.54 -1.00; Si -0.22 1.96 2.50; Si -0.48 2.27 -2.22; Si 2.53 -0.19 -2.24; Si -1.65 -1.53 -2.52; O 3.08 1.41 -0.02; O -3.30 1.14 0.34; Si 2.65 1.85 1.46"}}}, "+2": {"mean_from_its_crystal_eV": {"r²SCAN": 1.0, "r²SCAN+rVV10": 0.85, "PBEsol": 1.06}, "mean_from_the_free_atom_eV": {"r²SCAN": -4.67, "r²SCAN+rVV10": -5.11, "PBEsol": -5.73, "HSE06": -4.92, "DD-PBE0": -4.93}, "r²SCAN_lowest_sites": {"cell 1": {"from_its_crystal_eV": 1.17, "charge_correction_in_that_eV": 1.31, "film's_bonds_changed": {"broken": {"Si–C": 1, "Si–O": 2}, "made": {"Si–O": 1}}, "neighbours_Å": "O 1.90, O 1.90, O 2.38, C 2.40, O 2.54, O 2.55", "guest's_Bader_charge_e": 2.56, "cell's_moment_μB": 0, "highest_filled_level": {"over_the_film's_valence_edge_eV": -0.55, "share_on_the_guest": 0.03}, "lowest_empty_level": {"over_the_film's_valence_edge_eV": 2.74, "share_on_the_guest": 0.53}, "atoms_within_3.6_Å_of_the_guest_xyz": "O -0.50 -0.65 -1.72; O -1.61 0.77 0.66; O 2.13 0.46 0.97; C 0.67 2.24 -0.54; O 1.36 -2.09 0.48; O -0.79 -1.87 1.53; Si 1.84 2.12 0.85; O 1.93 0.79 -2.41; Si 0.63 -2.55 1.89; Si -1.56 -0.32 -2.98; Si -2.56 2.06 1.03; O -2.74 0.49 -2.15; O 1.12 2.59 2.21; Si 1.63 2.40 -2.10"}, "cell 2": {"from_its_crystal_eV": 1.5, "charge_correction_in_that_eV": 1.3, "film's_bonds_changed": {"broken": {"Si–C": 1, "Si–O": 2}}, "neighbours_Å": "O 1.89, O 1.95, O 2.17, C 2.32, O 2.40, O 2.40", "guest's_Bader_charge_e": 2.55, "cell's_moment_μB": 0, "lowest_empty_level": {"over_the_film's_valence_edge_eV": 2.2, "share_on_the_guest": 0.16}, "atoms_within_3.6_Å_of_the_guest_xyz": "O 1.44 -1.14 0.41; O -1.44 -1.32 -0.05; O -0.15 1.48 1.58; C -0.42 0.30 -2.26; O 1.44 1.65 -0.97; O -1.59 1.74 -0.43; Si -1.06 2.65 0.76; Si -2.10 1.09 -1.90; Si 0.77 1.65 -2.53; Si -0.54 -1.37 -2.77; Si 1.92 -2.70 0.32; Si -3.09 -1.28 -0.06; O 0.52 -3.42 -0.08; Si 1.29 1.92 2.62"}, "cell 3": {"from_its_crystal_eV": 0.34, "charge_correction_in_that_eV": 1.35, "film's_bonds_changed": {"broken": {"Si–O": 4}, "made": {"Si–O": 1}}, "neighbours_Å": "O 1.90, O 1.98, O 2.11, O 2.33, O 2.33, O 2.44", "guest's_Bader_charge_e": 2.7, "cell's_moment_μB": 0, "lowest_empty_level": {"over_the_film's_valence_edge_eV": 2.29, "share_on_the_guest": 0.47}, "atoms_within_3.6_Å_of_the_guest_xyz": "O -0.63 -1.23 1.31; O -1.23 1.55 0.09; O 0.67 -1.66 -1.13; O -1.87 -0.76 -1.16; O -0.05 0.50 -2.28; O 2.11 -0.25 1.21; Si -1.64 0.14 -2.56; Si -0.91 -2.84 1.29; Si 1.06 1.62 -2.78; O 1.01 1.32 2.97; O 0.85 2.81 -1.72; Si -2.24 2.45 -0.86; Si 1.89 -0.05 2.88; O 2.46 0.97 -2.32"}}}, "+3": {"mean_from_its_crystal_eV": {"r²SCAN": 3.07, "r²SCAN+rVV10": 2.92, "PBEsol": 3.2}, "mean_from_the_free_atom_eV": {"r²SCAN": -2.59, "r²SCAN+rVV10": -3.03, "PBEsol": -3.59, "HSE06": -3.03, "DD-PBE0": -3.28}, "r²SCAN_lowest_sites": {"cell 1": {"from_its_crystal_eV": 3.28, "charge_correction_in_that_eV": 3.17, "film's_bonds_changed": "none", "neighbours_Å": "O 2.24, O 2.26, O 2.27, O 2.34, O 2.36, O 2.40", "guest's_Bader_charge_e": 2.27, "cell's_moment_μB": 1.0, "guest's_Hirshfeld_moment_μB": 0.85, "highest_filled_level": {"over_the_film's_valence_edge_eV": -0.49, "share_on_the_guest": 0.77}, "lowest_empty_level": {"over_the_film's_valence_edge_eV": 0.81, "share_on_the_guest": 0.73}, "atoms_within_3.6_Å_of_the_guest_xyz": "O 0.75 2.02 -0.63; O 0.91 -2.05 0.32; O -2.03 -0.94 0.39; O -1.31 0.37 -1.90; O 1.82 -0.20 1.49; O 1.89 0.02 -1.48; Si 1.54 1.55 -2.04; O -2.74 1.40 -0.05; Si 2.40 -1.75 1.09; O -1.14 -2.73 -1.19; Si 0.39 -3.09 -0.93; Si -2.18 -2.58 0.03; Si -3.39 0.05 0.64; Si -2.58 1.57 -1.66"}, "cell 2": {"from_its_crystal_eV": 3.36, "charge_correction_in_that_eV": 2.59, "film's_bonds_changed": {"broken": {"Si–O": 2}, "made": {"Si–O": 1}}, "neighbours_Å": "O 1.92, O 2.23, O 2.30, O 2.33, O 2.36", "guest's_Bader_charge_e": 2.14, "cell's_moment_μB": 1.0, "guest's_Hirshfeld_moment_μB": 0.86, "highest_filled_level": {"over_the_film's_valence_edge_eV": 0.21, "share_on_the_guest": 0.79}, "atoms_within_3.6_Å_of_the_guest_xyz": "O 0.16 1.85 -0.48; O -0.88 -1.58 -1.30; O -2.17 0.39 -0.68; O 1.61 -0.69 -1.54; O 2.26 0.53 0.43; Si 2.64 0.59 -1.19; Si -2.30 -0.86 -1.80; Si 0.57 2.20 -2.03; O 2.06 -1.87 1.50; O -0.27 1.18 -2.96; O 0.40 -3.31 0.13; Si 2.91 -0.47 1.59; Si -0.25 -3.18 -1.35; O 2.17 1.87 -1.98"}, "cell 3": {"from_its_crystal_eV": 2.58, "charge_correction_in_that_eV": 3.14, "film's_bonds_changed": {"broken": {"Si–O": 1}, "made": {"Si–O": 1}}, "neighbours_Å": "O 1.99, O 2.19, O 2.23, O 2.28, O 2.82", "guest's_Bader_charge_e": 2.23, "cell's_moment_μB": 1.0, "guest's_Hirshfeld_moment_μB": 0.88, "highest_filled_level": {"over_the_film's_valence_edge_eV": -0.53, "share_on_the_guest": 0.8}, "lowest_empty_level": {"over_the_film's_valence_edge_eV": 1.12, "share_on_the_guest": 0.74}, "atoms_within_3.6_Å_of_the_guest_xyz": "O 1.48 0.15 -1.31; O -0.71 -0.05 2.07; O -2.03 0.88 -0.22; O -0.08 2.25 -0.31; O -1.01 -2.38 1.12; Si -1.74 2.44 -0.75; Si -1.72 -1.42 2.34; O -2.90 -1.33 -0.86; Si -3.39 -0.13 0.11; Si 1.30 3.20 -0.26; Si 2.83 0.84 -1.90"}}}}, "doubts": ["Some of these results are doubtful; see the notes after them."], "notes_on_the_results": {"doubts": ["No lower charge than the stablest was tried.", "At charge 0, the cells' sites rank quite differently in DD-PBE0 than in r²SCAN, so the mean there is probably too high, and its levels unsure."]}, "run_times": ["the guest's starting places, by geometry alone, 3 runs: 8 to 12 s each on 4 vCPUs (AMD EPYC 9755).", "relaxations with a learned potential, and not DFT, 24 runs (117 atoms): 6 to 28 s each on one shared H100.", "relaxations at each charge, in r²SCAN at the searches' cutoff, in our DFT code, 3 runs (117 atoms): 130 to 159 s each on one H100.", "single points in r²SCAN, then r²SCAN+rVV10, then PBEsol, with the search for lower states, in our DFT code, 15 runs (116 to 117 atoms): 46 to 348 s each on 8 vCPUs (AMD EPYC, AMD EPYC 9755).", "single points in HSE06, then DD-PBE0, with the search for lower states, in our DFT code, 3 runs (116 atoms): 15 to 24 s each on one H200.", "relaxations of the film with the guest taken out, in r²SCAN at the searches' cutoff, in our DFT code, 5 runs (116 atoms): 295 to 917 s each on 4 vCPUs (AMD EPYC 9755).", "single points in HSE06, then DD-PBE0, with the search for lower states, in our DFT code, 12 runs (117 atoms): 26 to 42 s each on one H100.", "relaxations at each charge, in r²SCAN at the searches' cutoff, in our DFT code, 9 runs (117 atoms): 119 to 601 s each on 4 vCPUs (AMD EPYC 9755).", "single points in r²SCAN, with the search for lower states, in our DFT code, 4 runs (116 atoms): 148 to 329 s each on 8 vCPUs (AMD EPYC 9755).", "the free atom in r²SCAN, in our DFT code (1 atoms): 1,480 s on 8 vCPUs (AMD EPYC 9755).", "the free atom in r²SCAN+rVV10, in our DFT code (1 atoms): 1,393 s on 8 vCPUs (AMD EPYC 9755).", "the free atom in PBEsol, in our DFT code (1 atoms): 1,204 s on 8 vCPUs (AMD EPYC 9755).", "the free atom in HSE06, in our DFT code (1 atoms): 2,988 s on 8 vCPUs (AMD EPYC 9755).", "the free atom in DD-PBE0, in our DFT code (1 atoms): 1,802 s on 8 vCPUs (AMD EPYC 9755).", "the guest's own crystal, relaxed in r²SCAN, in our DFT code (2 atoms): 22 s on 8 vCPUs (AMD EPYC 9755).", "the guest's own crystal, relaxed in r²SCAN+rVV10, in our DFT code (2 atoms): 23 s on 8 vCPUs (AMD EPYC 9755).", "the guest's own crystal, relaxed in PBEsol, in our DFT code (2 atoms): 19 s on 8 vCPUs (AMD EPYC 9755)."]}